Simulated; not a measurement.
{"material": "amorphous SiO₂/largely crystalline HfO₂ with an oxide layer of 50% Bi and 50% Sn, at 3.6×10¹⁴ cations/cm²", "family": "thinner and thicker dipole layers between amorphous silica and largely crystalline hafnia", "design": {"dopant": "Bi", "codopant": "Sn", "share": 50, "cations": 4}, "added_cations_1e14_per_cm2": {"Bi": 1.81, "Sn": 1.81}, "method": "Learned potentials made this structure. NEP89 quenched the two films, and PET-MAD relaxed them, and then, with every mass set to 25 u, melted the middle of the stack at 5000 K, held it at 3200 K for 4.5 ps, cooled it to 1400 K in 9 ps and then to 100 K, and relaxed it. r²SCAN at 500 eV (PAW, Γ point, dipole correction) then relaxed it for up to 12 steps, towards 0.12 eV/Å. Atoms tagged 0 stayed where the potentials put them, and those tagged 2 moved as one body. The undoped stacks' and crystalline oxides' values were calculated beforehand in the DFT code, with the same PAW files. A threshold shift is the vacuum step of a blank, which is the same stack with a layer of HfO₂, less this stack's. The blank's layer has as many cations as this one. What HSE06 adds to the blank is taken from a blank with eight. No cell was tested for whether bonds still join the silica to the hafnia.", "check_against_measurements": "At this dose the method failed its check. With La, Al and Y, mean shifts from the blank were 0.165 V off, where predicting no shift gives 0.166, though the three came out in the measured order. From the stack with no layer, which wasn't the check's zero, they were 0.05 V off. The measured values were interpolated or scaled from other doses, and the other elements and quantities are unchecked at this one. No measured shift was compared for Bi. No measured shift was compared for Sn.", "limits": "There is no silicon channel, gate metal or fixed charge, and the layer was put at the interface by hand. The potentials have no explicit long-range electrostatics. PET-MAD's energies favour large dipoles more than r²SCAN's do, so it probably exaggerates differences between layers. The slab's free faces can set its gap. The melt's height is fixed by an assumed volume for each oxide, which the added thickness mostly repeats.", "note": "This is one small glass. Its step scatters from glass to glass by 0.6 to 1.2 V, depending on the layer, so only the mean of many is a prediction. A state's shares are as the DFT code divides it among the atoms, and another division would give other shares.", "zero_of_the_shifts": "The blank only adds HfO₂ to HfO₂, which should shift nothing, yet its vacuum step lies 0.21 ± 0.05 V from that of the stack with no layer, for an unknown cause. So the zero of these shifts is unsure by about that much, and those from the blank were mostly more negative than the measured ones. This layer's mean shift is negative from the blank and positive from the stack with no layer, so the calculation doesn't show which way it moves a threshold.", "threshold_shift_of_all_cells_V": {"mean": -0.192, "standard_error": 0.061, "cells": 123, "mean_from_the_stack_with_no_layer": 0.01}, "r2SCAN": {"vacuum_step_hafnia_less_silica_eV": -0.995, "slab_gap_eV": 3.426, "highest_filled_state_shares": {"O": 0.94, "Si": 0.01, "Hf": 0.05, "Sn": 0.0, "Bi": 0.0}, "lowest_empty_state_shares": {"O": 0.5, "Si": 0.0, "Hf": 0.11, "Sn": 0.2, "Bi": 0.18}, "threshold_shift_V": -0.672, "largest_force_left_eV_per_angstrom": 0.083, "dopants": {"Bi": {"effective_coordination_number": 3.2, "oxygen_bond_angstrom": 2.166, "share_of_its_oxygens_on_Si": 0.14, "share_of_its_oxygens_on_Hf": 0.86}, "Sn": {"effective_coordination_number": 5.29, "oxygen_bond_angstrom": 2.055, "share_of_its_oxygens_on_Si": 0.09, "share_of_its_oxygens_on_Hf": 0.91}}, "Si_O_Si_bridges": 46, "oxygens_on_one_Si": 4, "O_O_bonds": 0}, "structure_from_the_learned_potentials": {"cell_angstrom": [10.5, 10.5, 28.0], "elements": "O O O Si O O Si O O Si Si Si O O Si Si O Si O Si O Si Si Si O O Si O Si O O O Si Si O O Si O O Si O O Si O O O O O O O O O O Si O Si Si O O Si O O O O O O O O Si O O O O O O O Hf Hf Hf Hf Hf Hf O Hf O Hf O O O O Hf O Hf O O O Hf O O Hf O O O O O O Hf Hf O O O O Hf Hf O O O O O O O O O O Hf O O O O O Hf Hf Hf Hf O Hf O Hf O O O O O Hf Sn O Sn O O O O O O Bi Bi", "tags": "10010000100000111011110111110010001010000100001011110011000110000111010121122221211111121222112222112211111121212121211121222121221122221212122111111111111", "positions_angstrom": [[1.449, 10.054, 12.621], [1.394, 6.51, 7.466], [8.62, 4.161, 5.208], [0.726, 6.284, 10.831], [8.257, 10.079, 8.748], [5.277, 7.773, 5.68], [3.845, 8.242, 6.248], [9.301, 0.424, 6.646], [4.949, 8.345, 10.174], [4.896, 7.31, 8.958], [1.675, 0.043, 8.834], [8.517, 4.153, 8.336], [9.757, 8.275, 7.38], [2.667, 0.768, 7.797], [8.29, 10.117, 10.446], [7.134, 2.356, 11.062], [5.795, 2.065, 11.966], [6.628, 7.547, 6.534], [4.522, 5.918, 9.717], [2.726, 0.165, 11.823], [4.086, 2.034, 9.945], [4.352, 7.294, 13.668], [4.367, 3.67, 6.251], [5.442, 9.024, 11.546], [1.2, 10.218, 17.146], [10.257, 5.124, 11.446], [8.633, 4.969, 11.289], [0.984, 7.586, 11.756], [2.022, 5.938, 6.083], [6.277, 7.185, 8.101], [9.606, 9.455, 11.234], [3.202, 4.806, 6.116], [3.911, 0.792, 6.786], [8.727, 9.536, 7.297], [6.532, 2.668, 9.568], [3.847, 7.892, 7.852], [0.271, 8.939, 12.322], [3.892, 2.138, 5.828], [4.679, 3.568, 7.84], [0.535, 7.675, 8.186], [0.061, 2.708, 6.377], [7.953, 3.566, 11.78], [7.195, 4.681, 5.878], [7.486, 8.92, 6.466], [1.434, 8.998, 8.43], [0.747, 5.16, 5.366], [9.622, 3.09, 14.415], [3.81, 9.864, 6.005], [0.028, 6.936, 9.526], [8.208, 1.164, 10.917], [5.078, 6.624, 14.941], [3.076, 1.692, 12.31], [7.202, 4.192, 7.416], [10.064, 4.243, 6.028], [8.041, 6.204, 12.14], [3.689, 5.509, 11.066], [5.148, 2.332, 8.769], [7.341, 6.294, 5.817], [0.371, 0.977, 8.632], [4.267, 2.457, 11.502], [2.208, 0.094, 10.314], [2.702, 7.331, 5.494], [9.688, 4.899, 7.479], [8.979, 2.593, 8.453], [5.714, 4.137, 5.4], [2.142, 5.568, 10.596], [4.091, 4.038, 11.572], [8.302, 4.97, 9.702], [9.943, 1.676, 7.501], [3.948, 6.378, 12.377], [5.21, 1.019, 7.782], [5.568, 8.187, 12.936], [9.918, 0.941, 22.792], [6.525, 1.583, 15.273], [8.387, 1.878, 17.003], [1.169, 3.334, 20.776], [2.922, 4.752, 21.257], [1.169, 2.089, 22.364], [8.175, 7.334, 22.367], [1.246, 8.474, 18.519], [6.421, 4.753, 21.256], [8.16, 3.328, 18.581], [0.086, 7.787, 16.802], [9.971, 0.704, 17.55], [10.052, 2.056, 18.959], [1.243, 3.298, 18.636], [4.801, 10.092, 17.142], [8.18, 8.583, 20.784], [4.992, 6.894, 17.706], [1.171, 5.862, 20.977], [9.922, 9.998, 21.27], [1.172, 8.583, 20.784], [3.026, 5.95, 17.45], [9.998, 6.002, 15.102], [9.925, 8.63, 22.746], [2.92, 8.632, 22.74], [8.17, 2.087, 22.362], [2.919, 3.384, 22.732], [6.424, 9.283, 19.098], [9.707, 6.078, 17.504], [9.92, 3.383, 22.737], [4.67, 0.613, 20.973], [6.232, 1.825, 18.575], [4.386, 4.512, 16.94], [1.109, 5.001, 17.471], [4.205, 10.013, 11.909], [8.276, 8.493, 18.669], [1.31, 7.386, 15.078], [4.672, 5.866, 20.969], [9.202, 4.185, 16.757], [6.418, 3.383, 22.728], [2.873, 9.752, 19.098], [2.918, 10.0, 21.266], [7.845, 3.144, 15.347], [2.925, 6.189, 22.785], [7.792, 6.825, 17.386], [8.172, 0.61, 20.978], [6.766, 3.847, 17.016], [6.469, 4.483, 19.24], [8.225, 9.889, 17.15], [2.92, 0.943, 22.788], [9.93, 9.804, 19.068], [1.168, 0.611, 20.979], [4.668, 3.34, 20.773], [6.42, 10.001, 21.265], [7.277, 5.084, 14.858], [6.422, 6.19, 22.784], [6.942, 9.51, 11.146], [8.176, 3.334, 20.776], [8.173, 5.863, 20.973], [4.858, 3.371, 18.599], [4.496, 8.598, 18.666], [4.669, 2.089, 22.358], [4.673, 7.336, 22.363], [9.921, 6.188, 22.789], [9.922, 4.749, 21.261], [9.736, 4.597, 19.136], [1.172, 7.335, 22.368], [2.994, 4.486, 19.125], [6.423, 8.632, 22.737], [9.927, 7.279, 19.096], [4.671, 8.588, 20.781], [6.418, 0.943, 22.786], [0.393, 4.102, 15.511], [6.589, 0.608, 17.004], [2.481, 7.798, 16.732], [6.085, 5.715, 16.456], [1.983, 5.493, 15.208], [2.97, 8.025, 14.086], [10.296, 8.429, 13.797], [3.064, 2.124, 18.264], [2.776, 7.183, 19.055], [0.877, 2.408, 16.708], [8.253, 6.918, 14.087], [2.938, 0.795, 16.628]]}, "structure_after_r2SCAN": {"cell_angstrom": [10.5, 10.5, 28.0], "elements": "O O O Si O O Si O O Si Si Si O O Si Si O Si O Si O Si Si Si O O Si O Si O O O Si Si O O Si O O Si O O Si O O O O O O O O O O Si O Si Si O O Si O O O O O O O O Si O O O O O O O Hf Hf Hf Hf Hf Hf O Hf O Hf O O O O Hf O Hf O O O Hf O O Hf O O O O O O Hf Hf O O O O Hf Hf O O O O O O O O O O Hf O O O O O Hf Hf Hf Hf O Hf O Hf O O O O O Hf Sn O Sn O O O O O O Bi Bi", "tags": "10010000100000111011110111110010001010000100001011110011000110000111010121122221211111121222112222112211111121212121211121222121221122221212122111111111111", "positions_angstrom": [[1.386, 10.174, 12.555], [1.394, 6.51, 7.466], [8.62, 4.161, 5.208], [0.653, 6.344, 10.871], [8.257, 10.079, 8.748], [5.277, 7.773, 5.68], [3.845, 8.242, 6.248], [9.301, 0.424, 6.646], [4.958, 8.366, 10.157], [4.896, 7.31, 8.958], [1.675, 0.043, 8.834], [8.517, 4.153, 8.336], [9.757, 8.275, 7.38], [2.667, 0.768, 7.797], [8.26, 10.19, 10.415], [7.096, 2.415, 11.059], [5.759, 2.127, 11.955], [6.628, 7.547, 6.534], [4.466, 5.933, 9.7], [2.71, 0.228, 11.803], [4.073, 2.074, 9.941], [4.169, 7.458, 13.564], [4.367, 3.67, 6.251], [5.424, 9.093, 11.508], [0.846, 10.418, 16.818], [10.172, 5.196, 11.487], [8.555, 5.053, 11.266], [0.856, 7.639, 11.829], [2.022, 5.938, 6.083], [6.277, 7.185, 8.101], [9.604, 9.55, 11.118], [3.202, 4.806, 6.116], [3.911, 0.792, 6.786], [8.727, 9.536, 7.297], [6.526, 2.688, 9.552], [3.847, 7.892, 7.852], [0.191, 9.082, 12.261], [3.892, 2.138, 5.828], [4.679, 3.568, 7.84], [0.535, 7.675, 8.186], [0.061, 2.708, 6.377], [7.848, 3.667, 11.772], [7.195, 4.681, 5.878], [7.486, 8.92, 6.466], [1.434, 8.998, 8.43], [0.747, 5.16, 5.366], [9.368, 3.297, 14.122], [3.81, 9.864, 6.005], [0.008, 6.976, 9.536], [8.178, 1.231, 10.919], [4.725, 6.822, 14.919], [3.039, 1.754, 12.299], [7.202, 4.192, 7.416], [10.064, 4.243, 6.028], [7.921, 6.343, 11.978], [3.62, 5.55, 11.044], [5.148, 2.332, 8.769], [7.341, 6.294, 5.817], [0.371, 0.977, 8.632], [4.235, 2.515, 11.494], [2.233, 0.101, 10.292], [2.702, 7.331, 5.494], [9.688, 4.899, 7.479], [8.979, 2.593, 8.453], [5.714, 4.137, 5.4], [2.063, 5.62, 10.619], [4.033, 4.092, 11.576], [8.291, 4.991, 9.674], [9.943, 1.676, 7.501], [3.869, 6.471, 12.312], [5.21, 1.019, 7.782], [5.494, 8.265, 12.912], [9.557, 1.175, 22.469], [6.22, 1.823, 14.941], [8.059, 2.084, 16.666], [0.808, 3.568, 20.453], [2.56, 4.985, 20.934], [0.808, 2.323, 22.041], [7.813, 7.567, 22.044], [0.918, 8.695, 18.235], [6.06, 4.986, 20.934], [7.839, 3.526, 18.258], [-0.122, 7.938, 16.54], [9.63, 0.915, 17.222], [9.701, 2.27, 18.631], [0.912, 3.504, 18.325], [4.492, 10.3, 16.797], [7.819, 8.817, 20.462], [4.708, 7.039, 17.575], [0.809, 6.096, 20.654], [9.56, 10.232, 20.947], [0.811, 8.817, 20.461], [2.74, 6.152, 17.149], [9.767, 6.211, 14.808], [9.563, 8.864, 22.424], [2.559, 8.866, 22.417], [7.809, 2.32, 22.039], [2.557, 3.618, 22.409], [6.069, 9.509, 18.773], [9.432, 6.274, 17.228], [9.558, 3.616, 22.414], [4.308, 0.847, 20.65], [5.894, 2.026, 18.233], [4.096, 4.683, 16.687], [0.801, 5.196, 17.172], [4.201, 10.1, 11.853], [7.92, 8.714, 18.357], [1.113, 7.618, 14.842], [4.311, 6.1, 20.646], [8.922, 4.386, 16.429], [6.056, 3.617, 22.405], [2.535, 9.993, 18.762], [2.557, 10.234, 20.943], [7.565, 3.374, 15.01], [2.564, 6.423, 22.462], [7.498, 7.035, 17.061], [7.811, 0.844, 20.655], [6.516, 4.049, 16.689], [6.116, 4.686, 18.906], [7.879, 10.091, 16.811], [2.558, 1.177, 22.465], [9.56, 10.034, 18.742], [0.807, 0.845, 20.656], [4.306, 3.573, 20.451], [6.058, 10.234, 20.942], [6.973, 5.337, 14.584], [6.06, 6.423, 22.462], [6.93, 9.574, 11.142], [7.815, 3.568, 20.453], [7.811, 6.096, 20.65], [4.499, 3.537, 18.337], [4.152, 8.814, 18.332], [4.307, 2.323, 22.035], [4.312, 7.57, 22.04], [9.56, 6.422, 22.466], [9.56, 4.983, 20.939], [9.396, 4.817, 18.82], [0.811, 7.568, 22.045], [2.644, 4.697, 18.815], [6.062, 8.865, 22.414], [9.562, 7.51, 18.794], [4.31, 8.822, 20.458], [6.056, 1.177, 22.463], [0.129, 4.311, 15.21], [6.257, 0.824, 16.65], [2.3, 8.088, 16.475], [5.82, 5.894, 16.298], [1.774, 5.732, 15.0], [2.801, 8.249, 13.851], [10.113, 8.721, 13.721], [2.718, 2.316, 17.981], [2.403, 7.384, 18.764], [0.574, 2.612, 16.406], [7.988, 7.128, 13.909], [2.595, 0.984, 16.342]]}, "run_times": ["melt and quench of 2 cells with the learned potential PET-MAD, 64 runs (155 atoms): 1,879 to 5,284 s each on 4 vCPUs (AMD EPYC, Intel Xeon).", "r²SCAN relaxation, 128 runs (155 atoms): 81 to 1,087 s each on 16 vCPUs (AMD EPYC, Intel Xeon).", "HSE06 single point, 4 runs (155 atoms): 502 to 830 s each on 16 vCPUs (AMD EPYC, Intel Xeon)."]}